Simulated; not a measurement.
{"material": "amorphous Al₂Zr₂O₇ on GaN", "family": "amorphous insulators on GaN and silicon carbide", "design": {"channel": "GaN", "host": "Zr", "guest": "Al", "share": 0.5, "nitrogen": 0}, "what": "one periodic stack of amorphous Al₂Zr₂O₇ and GaN(0001), with two interfaces", "formula": "Al20Ga120Zr20H18N120O79", "method": "Quenched from the melt with the learned potential PET-MAD, and partly relaxed in r²SCAN with the channel's inner planes held. The barriers use this stack's line-up, HSE06 edges for the channel, and dielectric-dependent PBE0 edges for the vibrating glass. The channel is two mirrored halves, whose backs are capped with hydrogen and face each other across a gap.", "check_against_measurements": {"summary": "Barriers for holes were compared with 18 photoemission values from three groups, mostly of simple oxides on GaN. A change of insulator within one group's values was 0.63 eV off, against 1.03 eV for predicting no change, but among the metal oxides alone it was hardly better than predicting no change. Barriers for electrons failed the same check (1.6 eV off, no better than no change), and oxynitrides, the interface's own dipole and the other properties are unchecked.", "properties": {"barrier for holes": {"bar": "missed, with an error in a change of 0.63 eV, where 0.5 was allowed and predicting no change gives 1.03", "least_change_taken_as_resolved": "0.65 eV"}}, "failed": {"barrier for electrons": "an error in a change of 1.63 eV, against a bar of 0.50 and 1.60 for predicting no change"}}, "known_limit": "Against 12 measured cases on GaN and SiC, ten of this method's conduction edges were within about 0.8 eV, as often high as low. MgO's was about 3 eV too low, and that of an oxide of Al and Ti 1.5 eV too high. So a change in the barrier for electrons between insulators was no better than predicting none.", "caveats": ["By our own rule, a cell is partly crystallised if its cations' strongest Bragg peak is over half a perfect crystal's. Glassy ones have 0.15 to 0.4 of it, and some lie between.", "The hybrid's gaps of these glasses can miss those of real films by about 2 eV either way. Silica's is 9.9 eV against a measured 8.9 (Afanas'ev and Stesmans, 2000), and MgO's barriers on GaN are 2.3 eV for holes and 0.1 for electrons, against a measured 1.2 and 2.8 (Supardan and colleagues, 2019)."], "against_photoemission": "This very pair wasn't compared. In the check's Al₂O₃ on GaN, the insulator's conduction edge over the channel's valence edge is 0.13 eV above the median of 3 series of measurements (whose values span 0.8 eV), and the barrier for holes is within 0.1 eV of the median of 2 series of measurements (whose values span 0.8 eV). In the check's Al₀.₆₄Ti₀.₃₆O₁.₆₈ on GaN, the insulator's conduction edge over the channel's valence edge is 1.55 eV above one group's measured value, and the barrier for holes is 0.66 eV above one group's measured value. In the check's ZrO₂ on GaN, the insulator's conduction edge over the channel's valence edge is 0.32 eV below one group's measured value, and the barrier for holes is 0.75 eV above one group's measured value. This design may miss by another amount.", "quench_ps": 13.8, "partly_crystallised": false, "strongest_bragg_peak_of_the_cations": 0.2, "barriers_ev": {"electrons": 1.993, "holes": 1.185}, "r2scan_gap_at_one_k_point_ev": 2.136, "largest_force_left_ev_angstrom": 0.124, "structure_from_learned_potential": {"lattice_angstrom": [[9.567, 5.524, 0.0], [-9.567, 5.524, 0.0], [0.0, 0.0, 45.504]], "sites_fractional": [["Ga", 0.0011, 0.4948, 0.616], ["Ga", 0.1677, 0.8347, 0.619], ["Ga", 0.0022, 0.0014, 0.6166], ["Ga", 0.1683, 0.3336, 0.617], ["Ga", 0.3341, 0.6696, 0.6175], ["Ga", 0.3335, 0.167, 0.6184], ["Ga", 0.4986, 0.4982, 0.6145], ["Ga", 0.6684, 0.8315, 0.6149], ["Ga", 0.4994, 0.9987, 0.6186], ["Ga", 0.6659, 0.3314, 0.6149], ["Ga", 0.834, 0.6635, 0.6144], ["Ga", 0.8327, 0.1624, 0.6146], ["N", 0.1627, 0.666, 0.6032], ["N", 0.3337, 0.0003, 0.6034], ["N", 0.1689, 0.1676, 0.6028], ["N", 0.3323, 0.5017, 0.6026], ["N", 0.5042, 0.8362, 0.6026], ["N", 0.4986, 0.3307, 0.6021], ["N", 0.6673, 0.6648, 0.6013], ["N", 0.8348, 0.9971, 0.6015], ["N", 0.6654, 0.1632, 0.6027], ["N", 0.8354, 0.4969, 0.6018], ["N", 0.0014, 0.833, 0.6033], ["N", 0.0008, 0.3303, 0.6019], ["Ga", 0.1661, 0.6672, 0.5601], ["Ga", 0.3334, 0.0002, 0.5604], ["Ga", 0.1675, 0.1671, 0.5599], ["Ga", 0.3327, 0.5006, 0.5597], ["Ga", 0.5004, 0.8341, 0.5598], ["Ga", 0.4991, 0.3322, 0.5594], ["Ga", 0.6667, 0.6666, 0.5588], ["Ga", 0.8338, 0.9994, 0.5591], ["Ga", 0.6658, 0.1652, 0.5596], ["Ga", 0.834, 0.4994, 0.5591], ["Ga", 0.0013, 0.8338, 0.5599], ["Ga", 0.0006, 0.3333, 0.5593], ["N", 0.0, 0.5, 0.5455], ["N", 0.1667, 0.8333, 0.5455], ["N", 0.0, 0.0, 0.5455], ["N", 0.1667, 0.3333, 0.5455], ["N", 0.3333, 0.6667, 0.5455], ["N", 0.3333, 0.1667, 0.5455], ["N", 0.5, 0.5, 0.5455], ["N", 0.6667, 0.8333, 0.5455], ["N", 0.5, 0.0, 0.5455], ["N", 0.6667, 0.3333, 0.5455], ["N", 0.8333, 0.6667, 0.5455], ["N", 0.8333, 0.1667, 0.5455], ["Ga", 0.0, 0.5, 0.5024], ["Ga", 0.1667, 0.8333, 0.5024], ["Ga", 0.0, 0.0, 0.5024], ["Ga", 0.1667, 0.3333, 0.5024], ["Ga", 0.3333, 0.6667, 0.5024], ["Ga", 0.3333, 0.1667, 0.5024], ["Ga", 0.5, 0.5, 0.5024], ["Ga", 0.6667, 0.8333, 0.5024], ["Ga", 0.5, 0.0, 0.5024], ["Ga", 0.6667, 0.3333, 0.5024], ["Ga", 0.8333, 0.6667, 0.5024], ["Ga", 0.8333, 0.1667, 0.5024], ["N", 0.1667, 0.6667, 0.4884], ["N", 0.3333, 1.0, 0.4884], ["N", 0.1667, 0.1667, 0.4884], ["N", 0.3333, 0.5, 0.4884], ["N", 0.5, 0.8333, 0.4884], ["N", 0.5, 0.3333, 0.4884], ["N", 0.6667, 0.6667, 0.4884], ["N", 0.8333, 1.0, 0.4884], ["N", 0.6667, 0.1667, 0.4884], ["N", 0.8333, 0.5, 0.4884], ["N", 0.0, 0.8333, 0.4884], ["N", 1.0, 0.3333, 0.4884], ["Ga", 0.1667, 0.6667, 0.4454], ["Ga", 0.3333, 1.0, 0.4454], ["Ga", 0.1667, 0.1667, 0.4454], ["Ga", 0.3333, 0.5, 0.4454], ["Ga", 0.5, 0.8333, 0.4454], ["Ga", 0.5, 0.3333, 0.4454], ["Ga", 0.6667, 0.6667, 0.4454], ["Ga", 0.8333, 1.0, 0.4454], ["Ga", 0.6667, 0.1667, 0.4454], ["Ga", 0.8333, 0.5, 0.4454], ["Ga", 0.0, 0.8333, 0.4454], ["Ga", 1.0, 0.3333, 0.4454], ["N", 0.0, 0.5, 0.4313], ["N", 0.1667, 0.8333, 0.4313], ["N", 0.0, 0.0, 0.4313], ["N", 0.1667, 0.3333, 0.4313], ["N", 0.3333, 0.6667, 0.4313], ["N", 0.3333, 0.1667, 0.4313], ["N", 0.5, 0.5, 0.4313], ["N", 0.6667, 0.8333, 0.4313], ["N", 0.5, 0.0, 0.4313], ["N", 0.6667, 0.3333, 0.4313], ["N", 0.8333, 0.6667, 0.4313], ["N", 0.8333, 0.1667, 0.4313], ["Ga", 0.0, 0.5, 0.3883], ["Ga", 0.1667, 0.8333, 0.3883], ["Ga", 0.0, 0.0, 0.3883], ["Ga", 0.1667, 0.3333, 0.3883], ["Ga", 0.3333, 0.6667, 0.3883], ["Ga", 0.3333, 0.1667, 0.3883], ["Ga", 0.5, 0.5, 0.3883], ["Ga", 0.6667, 0.8333, 0.3883], ["Ga", 0.5, 0.0, 0.3883], ["Ga", 0.6667, 0.3333, 0.3883], ["Ga", 0.8333, 0.6667, 0.3883], ["Ga", 0.8333, 0.1667, 0.3883], ["N", 0.1667, 0.6667, 0.3742], ["N", 0.3333, 1.0, 0.3742], ["N", 0.1667, 0.1667, 0.3742], ["N", 0.3333, 0.5, 0.3742], ["N", 0.5, 0.8333, 0.3742], ["N", 0.5, 0.3333, 0.3742], ["N", 0.6667, 0.6667, 0.3742], ["N", 0.8333, 1.0, 0.3742], ["N", 0.6667, 0.1667, 0.3742], ["N", 0.8333, 0.5, 0.3742], ["N", 0.0, 0.8333, 0.3742], ["N", 1.0, 0.3333, 0.3742], ["H", 0.3333, 1.0, 0.3518], ["H", 0.1667, 0.1667, 0.3518], ["H", 0.3333, 0.5, 0.3518], ["H", 0.5, 0.8333, 0.3518], ["H", 0.6667, 0.6667, 0.3518], ["H", 0.6667, 0.1667, 0.3518], ["H", 0.8333, 0.5, 0.3518], ["H", 0.0, 0.8333, 0.3518], ["H", 1.0, 0.3333, 0.3518], ["Ga", 0.002, 0.5009, 0.0069], ["Ga", 0.1754, 0.8369, 0.9983], ["Ga", 0.0019, 0.0006, 0.9988], ["Ga", 0.1722, 0.3337, 0.0009], ["Ga", 0.3403, 0.6677, 0.002], ["Ga", 0.3358, 0.1661, 0.9993], ["Ga", 0.5064, 0.5041, 0.0015], ["Ga", 0.675, 0.8396, 0.0001], ["Ga", 0.5089, 0.9966, 0.9996], ["Ga", 0.6655, 0.3279, 0.9985], ["Ga", 0.8321, 0.6681, 0.9952], ["Ga", 0.8396, 0.1703, 0.998], ["N", 0.1705, 0.6691, 0.0138], ["N", 0.3404, 0.0018, 0.0135], ["N", 0.1696, 0.1666, 0.0141], ["N", 0.3363, 0.4994, 0.0148], ["N", 0.5056, 0.8293, 0.016], ["N", 0.5012, 0.3334, 0.0135], ["N", 0.6729, 0.6693, 0.0143], ["N", 0.8425, 0.0094, 0.0148], ["N", 0.6729, 0.1668, 0.0136], ["N", 0.8332, 0.5004, 0.0122], ["N", 0.0033, 0.8311, 0.0113], ["N", 0.0072, 0.3368, 0.0145], ["Ga", 0.1687, 0.669, 0.0577], ["Ga", 0.3348, 0.0007, 0.0565], ["Ga", 0.1669, 0.1659, 0.0569], ["Ga", 0.3339, 0.4998, 0.0575], ["Ga", 0.5018, 0.8334, 0.0578], ["Ga", 0.4997, 0.3328, 0.0567], ["Ga", 0.6681, 0.6678, 0.0567], ["Ga", 0.8347, 0.0016, 0.0569], ["Ga", 0.6677, 0.1663, 0.0564], ["Ga", 0.8308, 0.5004, 0.0567], ["Ga", 0.9998, 0.8326, 0.0555], ["Ga", 0.0004, 0.3315, 0.0578], ["N", 0.0, 0.5, 0.0711], ["N", 0.1667, 0.8333, 0.0711], ["N", 0.0, 0.0, 0.0711], ["N", 0.1667, 0.3333, 0.0711], ["N", 0.3333, 0.6667, 0.0711], ["N", 0.3333, 0.1667, 0.0711], ["N", 0.5, 0.5, 0.0711], ["N", 0.6667, 0.8333, 0.0711], ["N", 0.5, 0.0, 0.0711], ["N", 0.6667, 0.3333, 0.0711], ["N", 0.8333, 0.6667, 0.0711], ["N", 0.8333, 0.1667, 0.0711], ["Ga", 0.0, 0.5, 0.1141], ["Ga", 0.1667, 0.8333, 0.1141], ["Ga", 0.0, 0.0, 0.1141], ["Ga", 0.1667, 0.3333, 0.1141], ["Ga", 0.3333, 0.6667, 0.1141], ["Ga", 0.3333, 0.1667, 0.1141], ["Ga", 0.5, 0.5, 0.1141], ["Ga", 0.6667, 0.8333, 0.1141], ["Ga", 0.5, 0.0, 0.1141], ["Ga", 0.6667, 0.3333, 0.1141], ["Ga", 0.8333, 0.6667, 0.1141], ["Ga", 0.8333, 0.1667, 0.1141], ["N", 0.1667, 0.6667, 0.1282], ["N", 0.3333, 1.0, 0.1282], ["N", 0.1667, 0.1667, 0.1282], ["N", 0.3333, 0.5, 0.1282], ["N", 0.5, 0.8333, 0.1282], ["N", 0.5, 0.3333, 0.1282], ["N", 0.6667, 0.6667, 0.1282], ["N", 0.8333, 1.0, 0.1282], ["N", 0.6667, 0.1667, 0.1282], ["N", 0.8333, 0.5, 0.1282], ["N", 0.0, 0.8333, 0.1282], ["N", 1.0, 0.3333, 0.1282], ["Ga", 0.1667, 0.6667, 0.1712], ["Ga", 0.3333, 1.0, 0.1712], ["Ga", 0.1667, 0.1667, 0.1712], ["Ga", 0.3333, 0.5, 0.1712], ["Ga", 0.5, 0.8333, 0.1712], ["Ga", 0.5, 0.3333, 0.1712], ["Ga", 0.6667, 0.6667, 0.1712], ["Ga", 0.8333, 1.0, 0.1712], ["Ga", 0.6667, 0.1667, 0.1712], ["Ga", 0.8333, 0.5, 0.1712], ["Ga", 0.0, 0.8333, 0.1712], ["Ga", 1.0, 0.3333, 0.1712], ["N", 0.0, 0.5, 0.1853], ["N", 0.1667, 0.8333, 0.1853], ["N", 0.0, 0.0, 0.1853], ["N", 0.1667, 0.3333, 0.1853], ["N", 0.3333, 0.6667, 0.1853], ["N", 0.3333, 0.1667, 0.1853], ["N", 0.5, 0.5, 0.1853], ["N", 0.6667, 0.8333, 0.1853], ["N", 0.5, 0.0, 0.1853], ["N", 0.6667, 0.3333, 0.1853], ["N", 0.8333, 0.6667, 0.1853], ["N", 0.8333, 0.1667, 0.1853], ["Ga", 0.0, 0.5, 0.2283], ["Ga", 0.1667, 0.8333, 0.2283], ["Ga", 0.0, 0.0, 0.2283], ["Ga", 0.1667, 0.3333, 0.2283], ["Ga", 0.3333, 0.6667, 0.2283], ["Ga", 0.3333, 0.1667, 0.2283], ["Ga", 0.5, 0.5, 0.2283], ["Ga", 0.6667, 0.8333, 0.2283], ["Ga", 0.5, 0.0, 0.2283], ["Ga", 0.6667, 0.3333, 0.2283], ["Ga", 0.8333, 0.6667, 0.2283], ["Ga", 0.8333, 0.1667, 0.2283], ["N", 0.1667, 0.6667, 0.2424], ["N", 0.3333, 1.0, 0.2424], ["N", 0.1667, 0.1667, 0.2424], ["N", 0.3333, 0.5, 0.2424], ["N", 0.5, 0.8333, 0.2424], ["N", 0.5, 0.3333, 0.2424], ["N", 0.6667, 0.6667, 0.2424], ["N", 0.8333, 1.0, 0.2424], ["N", 0.6667, 0.1667, 0.2424], ["N", 0.8333, 0.5, 0.2424], ["N", 0.0, 0.8333, 0.2424], ["N", 1.0, 0.3333, 0.2424], ["H", 0.3333, 1.0, 0.2648], ["H", 0.1667, 0.1667, 0.2648], ["H", 0.3333, 0.5, 0.2648], ["H", 0.5, 0.8333, 0.2648], ["H", 0.6667, 0.6667, 0.2648], ["H", 0.6667, 0.1667, 0.2648], ["H", 0.8333, 0.5, 0.2648], ["H", 0.0, 0.8333, 0.2648], ["H", 1.0, 0.3333, 0.2648], ["O", 0.7232, 0.6701, 0.831], ["O", 0.4228, 0.032, 0.9213], ["O", 0.8522, 0.7207, 0.7584], ["Zr", 0.8142, 0.6112, 0.7977], ["Al", 0.5378, 0.576, 0.8388], ["Zr", 0.5062, 0.2411, 0.8347], ["O", 0.961, 0.3739, 0.8106], ["O", 0.011, 0.6508, 0.8059], ["Zr", 0.7042, 0.5339, 0.73], ["O", 0.9656, 0.4498, 0.6575], ["O", 0.2212, 0.7401, 0.8575], ["O", 0.6605, 0.726, 0.9148], ["Al", 0.9754, 0.8849, 0.7437], ["Al", 0.3857, 0.6486, 0.7884], ["O", 0.1449, 0.1192, 0.849], ["O", 0.4546, 0.5474, 0.8037], ["O", 0.6762, 0.3359, 0.6555], ["Zr", 0.0546, 0.5358, 0.7698], ["O", 0.6969, 0.4004, 0.8182], ["O", 0.3035, 0.1463, 0.9582], ["O", 0.0359, 0.132, 0.9118], ["O", 0.0746, 0.4382, 0.9057], ["O", 0.3502, 0.0456, 0.7062], ["O", 0.4407, 0.7024, 0.7513], ["Al", 0.1242, 0.3814, 0.8177], ["O", 0.1181, 0.2461, 0.7963], ["O", 0.3622, 0.5093, 0.9078], ["Al", 0.4351, 0.4021, 0.7814], ["Al", 0.4257, 0.3995, 0.8929], ["Al", 0.9956, 0.3095, 0.6713], ["O", 0.1118, 0.8777, 0.7249], ["O", 0.006, 0.0043, 0.6571], ["O", 0.8623, 0.2251, 0.7607], ["Zr", 0.586, 0.2441, 0.9191], ["O", 0.3266, 0.6515, 0.9606], ["O", 0.0379, 0.0235, 0.9585], ["Al", 0.1763, 0.189, 0.9409], ["Zr", 0.3601, 0.9402, 0.8783], ["Al", 0.5816, 0.8858, 0.7495], ["O", 0.4956, 0.6793, 0.8601], ["O", 0.6362, 0.2994, 0.9597], ["O", 0.1722, 0.9656, 0.9026], ["Zr", 0.1507, 0.0774, 0.8067], ["Zr", 0.8612, 0.9126, 0.9289], ["Al", 0.304, 0.6233, 0.7235], ["O", 0.3217, 0.998, 0.8366], ["O", 0.5086, 0.5115, 0.6548], ["O", 0.0496, 0.0484, 0.762], ["O", 0.201, 0.4414, 0.8511], ["O", 0.3127, 0.7808, 0.7104], ["O", 0.7591, 0.2672, 0.9037], ["O", 0.9485, 0.2161, 0.7058], ["O", 0.8548, 0.1525, 0.6548], ["Zr", 0.351, 0.3702, 0.6868], ["Zr", 0.914, 0.2428, 0.9178], ["O", 0.7503, 0.872, 0.964], ["O", 0.8429, 0.5148, 0.7069], ["Zr", 0.5942, 0.9437, 0.8195], ["O", 0.9803, 0.8809, 0.8169], ["O", 0.3525, 0.5309, 0.7007], ["O", 0.1867, 0.8667, 0.66], ["O", 0.5188, 0.9438, 0.963], ["Zr", 0.5295, 0.1939, 0.6866], ["Zr", 0.644, 0.8517, 0.8832], ["O", 0.5008, 0.5289, 0.9609], ["Al", 0.8304, 0.4849, 0.67], ["Zr", 0.3039, 0.9199, 0.7443], ["Zr", 0.1512, 0.0076, 0.6889], ["Al", 0.7887, 0.1635, 0.7264], ["O", 0.5787, 0.433, 0.9131], ["O", 0.6121, 0.1346, 0.8148], ["O", 0.208, 0.5284, 0.7941], ["O", 0.1373, 0.4792, 0.7365], ["O", 0.8664, 0.8698, 0.8814], ["Zr", 0.2154, 0.8075, 0.8143], ["Zr", 0.2391, 0.5753, 0.8825], ["O", 0.3122, 0.3634, 0.7537], ["O", 0.4807, 0.4119, 0.8555], ["O", 0.8071, 0.6543, 0.9552], ["O", 0.3787, 0.2481, 0.803], ["Al", 0.3724, 0.8225, 0.9444], ["O", 0.8904, 0.2233, 0.9597], ["O", 0.7667, 0.0157, 0.9112], ["O", 0.2052, 0.7306, 0.7662], ["O", 0.4878, 0.1788, 0.8754], ["O", 0.8401, 0.4667, 0.7675], ["O", 0.2313, 0.9618, 0.7836], ["O", 0.3359, 0.187, 0.6593], ["O", 0.5377, 0.9488, 0.8648], ["Al", 0.344, 0.5122, 0.9461], ["O", 0.3968, 0.7922, 0.8086], ["O", 0.6604, 0.8976, 0.7834], ["O", 0.3565, 0.775, 0.907], ["O", 0.8064, 0.6248, 0.6547], ["O", 0.1598, 0.3421, 0.6577], ["Al", 0.8521, 0.849, 0.8432], ["O", 0.7073, 0.976, 0.7199], ["Zr", 0.1123, 0.2491, 0.7474], ["Al", 0.3323, 0.8461, 0.6739], ["Al", 0.1448, 0.0984, 0.8862], ["O", 0.5031, 0.9893, 0.7531], ["O", 0.485, 0.0084, 0.6596], ["Al", 0.2615, 0.9955, 0.9367], ["O", 0.9393, 0.9376, 0.7092], ["O", 0.6801, 0.2156, 0.711], ["O", 0.7449, 0.9289, 0.8418], ["O", 0.2239, 0.8456, 0.9579], ["O", 0.3342, 0.7131, 0.6548], ["O", 0.2886, 0.24, 0.9062], ["O", 0.678, 0.6652, 0.7062], ["Al", 0.6659, 0.6509, 0.6688], ["Al", 0.6481, 0.5862, 0.9363], ["O", 0.2073, 0.3452, 0.9593], ["Zr", 0.8321, 0.9858, 0.6829], ["Zr", 0.7781, 0.2921, 0.7933], ["O", 0.189, 0.1962, 0.7082], ["O", 0.6994, 0.8198, 0.6559], ["O", 0.6106, 0.4808, 0.7704], ["O", 0.5232, 0.3651, 0.7056]]}, "structure_after_r2scan": {"lattice_angstrom": [[9.567, 5.524, 0.0], [-9.567, 5.524, 0.0], [0.0, 0.0, 45.504]], "sites_fractional": [["Ga", 0.0, 0.4965, 0.6167], ["Ga", 0.1667, 0.8367, 0.619], ["Ga", 0.0006, 0.0026, 0.6171], ["Ga", 0.1675, 0.3352, 0.6176], ["Ga", 0.3327, 0.6714, 0.618], ["Ga", 0.3328, 0.1688, 0.619], ["Ga", 0.4985, 0.4995, 0.6154], ["Ga", 0.6675, 0.8322, 0.6158], ["Ga", 0.4984, 0.0008, 0.6188], ["Ga", 0.6656, 0.3331, 0.6162], ["Ga", 0.8335, 0.6645, 0.6153], ["Ga", 0.8324, 0.164, 0.6151], ["N", 0.1616, 0.6673, 0.6034], ["N", 0.3331, 0.0023, 0.6036], ["N", 0.1678, 0.169, 0.6033], ["N", 0.3322, 0.5033, 0.6032], ["N", 0.5035, 0.8375, 0.6032], ["N", 0.4989, 0.3323, 0.6026], ["N", 0.6672, 0.6662, 0.6019], ["N", 0.8333, 0.9982, 0.6021], ["N", 0.6652, 0.1654, 0.6032], ["N", 0.8344, 0.4981, 0.6023], ["N", 1.0, 0.8342, 0.6036], ["N", 0.0004, 0.3322, 0.6023], ["Ga", 0.1658, 0.6672, 0.5603], ["Ga", 0.3334, 0.0006, 0.5605], ["Ga", 0.1674, 0.1673, 0.5602], ["Ga", 0.3327, 0.5007, 0.56], ["Ga", 0.5005, 0.8344, 0.5601], ["Ga", 0.4992, 0.3324, 0.5597], ["Ga", 0.6667, 0.6668, 0.5592], ["Ga", 0.8335, 0.9995, 0.5594], ["Ga", 0.6656, 0.1657, 0.5599], ["Ga", 0.8338, 0.4995, 0.5594], ["Ga", 0.0009, 0.8338, 0.5601], ["Ga", 0.0007, 0.3336, 0.5595], ["N", 0.0, 0.5, 0.5455], ["N", 0.1667, 0.8333, 0.5455], ["N", 0.0, 0.0, 0.5455], ["N", 0.1667, 0.3333, 0.5455], ["N", 0.3333, 0.6667, 0.5455], ["N", 0.3333, 0.1667, 0.5455], ["N", 0.5, 0.5, 0.5455], ["N", 0.6667, 0.8333, 0.5455], ["N", 0.5, 0.0, 0.5455], ["N", 0.6667, 0.3333, 0.5455], ["N", 0.8333, 0.6667, 0.5455], ["N", 0.8333, 0.1667, 0.5455], ["Ga", 0.0, 0.5, 0.5024], ["Ga", 0.1667, 0.8333, 0.5024], ["Ga", 0.0, 0.0, 0.5024], ["Ga", 0.1667, 0.3333, 0.5024], ["Ga", 0.3333, 0.6667, 0.5024], ["Ga", 0.3333, 0.1667, 0.5024], ["Ga", 0.5, 0.5, 0.5024], ["Ga", 0.6667, 0.8333, 0.5024], ["Ga", 0.5, 0.0, 0.5024], ["Ga", 0.6667, 0.3333, 0.5024], ["Ga", 0.8333, 0.6667, 0.5024], ["Ga", 0.8333, 0.1667, 0.5024], ["N", 0.1667, 0.6667, 0.4884], ["N", 0.3333, 1.0, 0.4884], ["N", 0.1667, 0.1667, 0.4884], ["N", 0.3333, 0.5, 0.4884], ["N", 0.5, 0.8333, 0.4884], ["N", 0.5, 0.3333, 0.4884], ["N", 0.6667, 0.6667, 0.4884], ["N", 0.8333, 1.0, 0.4884], ["N", 0.6667, 0.1667, 0.4884], ["N", 0.8333, 0.5, 0.4884], ["N", 0.0, 0.8333, 0.4884], ["N", 1.0, 0.3333, 0.4884], ["Ga", 0.1667, 0.6667, 0.4454], ["Ga", 0.3333, 1.0, 0.4454], ["Ga", 0.1667, 0.1667, 0.4454], ["Ga", 0.3333, 0.5, 0.4454], ["Ga", 0.5, 0.8333, 0.4454], ["Ga", 0.5, 0.3333, 0.4454], ["Ga", 0.6667, 0.6667, 0.4454], ["Ga", 0.8333, 1.0, 0.4454], ["Ga", 0.6667, 0.1667, 0.4454], ["Ga", 0.8333, 0.5, 0.4454], ["Ga", 0.0, 0.8333, 0.4454], ["Ga", 1.0, 0.3333, 0.4454], ["N", 0.0, 0.5, 0.4313], ["N", 0.1667, 0.8333, 0.4313], ["N", 0.0, 0.0, 0.4313], ["N", 0.1667, 0.3333, 0.4313], ["N", 0.3333, 0.6667, 0.4313], ["N", 0.3333, 0.1667, 0.4313], ["N", 0.5, 0.5, 0.4313], ["N", 0.6667, 0.8333, 0.4313], ["N", 0.5, 0.0, 0.4313], ["N", 0.6667, 0.3333, 0.4313], ["N", 0.8333, 0.6667, 0.4313], ["N", 0.8333, 0.1667, 0.4313], ["Ga", 0.0, 0.5, 0.3883], ["Ga", 0.1667, 0.8333, 0.3883], ["Ga", 0.0, 0.0, 0.3883], ["Ga", 0.1667, 0.3333, 0.3883], ["Ga", 0.3333, 0.6667, 0.3883], ["Ga", 0.3333, 0.1667, 0.3883], ["Ga", 0.5, 0.5, 0.3883], ["Ga", 0.6667, 0.8333, 0.3883], ["Ga", 0.5, 0.0, 0.3883], ["Ga", 0.6667, 0.3333, 0.3883], ["Ga", 0.8333, 0.6667, 0.3883], ["Ga", 0.8333, 0.1667, 0.3883], ["N", 0.1667, 0.6667, 0.3742], ["N", 0.3333, 1.0, 0.3742], ["N", 0.1667, 0.1667, 0.3742], ["N", 0.3333, 0.5, 0.3742], ["N", 0.5, 0.8333, 0.3742], ["N", 0.5, 0.3333, 0.3742], ["N", 0.6667, 0.6667, 0.3742], ["N", 0.8333, 1.0, 0.3742], ["N", 0.6667, 0.1667, 0.3742], ["N", 0.8333, 0.5, 0.3742], ["N", 0.0, 0.8333, 0.3742], ["N", 1.0, 0.3333, 0.3742], ["H", 0.3333, 1.0, 0.3518], ["H", 0.1667, 0.1667, 0.3518], ["H", 0.3333, 0.5, 0.3518], ["H", 0.5, 0.8333, 0.3518], ["H", 0.6667, 0.6667, 0.3518], ["H", 0.6667, 0.1667, 0.3518], ["H", 0.8333, 0.5, 0.3518], ["H", 0.0, 0.8333, 0.3518], ["H", 1.0, 0.3333, 0.3518], ["Ga", 0.9985, 0.4997, 0.0064], ["Ga", 0.1696, 0.8347, 0.9988], ["Ga", 0.9973, 0.9976, 0.9974], ["Ga", 0.1678, 0.332, 0.0008], ["Ga", 0.336, 0.6676, 0.0015], ["Ga", 0.3315, 0.1658, 0.9983], ["Ga", 0.5014, 0.5044, 0.0006], ["Ga", 0.6702, 0.8373, 0.9999], ["Ga", 0.5047, 0.9964, 0.9997], ["Ga", 0.6598, 0.3254, 0.9981], ["Ga", 0.824, 0.6631, 0.9947], ["Ga", 0.8351, 0.1695, 0.9977], ["N", 0.1668, 0.6682, 0.0141], ["N", 0.3358, 0.0014, 0.0132], ["N", 0.1646, 0.1639, 0.0136], ["N", 0.3319, 0.499, 0.0146], ["N", 0.5018, 0.8286, 0.0158], ["N", 0.4966, 0.3336, 0.0131], ["N", 0.6681, 0.6676, 0.0142], ["N", 0.8391, 0.0074, 0.0139], ["N", 0.6691, 0.1657, 0.0137], ["N", 0.8288, 0.4976, 0.0119], ["N", 0.997, 0.8282, 0.0109], ["N", 0.003, 0.3352, 0.0142], ["Ga", 0.1682, 0.6687, 0.0577], ["Ga", 0.3344, 0.001, 0.0563], ["Ga", 0.1662, 0.1653, 0.0565], ["Ga", 0.3336, 0.4999, 0.0573], ["Ga", 0.5013, 0.8332, 0.0576], ["Ga", 0.4989, 0.333, 0.0563], ["Ga", 0.6672, 0.6674, 0.0566], ["Ga", 0.8346, 0.0015, 0.0564], ["Ga", 0.6672, 0.1662, 0.0564], ["Ga", 0.8302, 0.5001, 0.0565], ["Ga", 0.9986, 0.8324, 0.0553], ["Ga", 1.0, 0.3314, 0.0576], ["N", 0.0, 0.5, 0.0711], ["N", 0.1667, 0.8333, 0.0711], ["N", 0.0, 0.0, 0.0711], ["N", 0.1667, 0.3333, 0.0711], ["N", 0.3333, 0.6667, 0.0711], ["N", 0.3333, 0.1667, 0.0711], ["N", 0.5, 0.5, 0.0711], ["N", 0.6667, 0.8333, 0.0711], ["N", 0.5, 0.0, 0.0711], ["N", 0.6667, 0.3333, 0.0711], ["N", 0.8333, 0.6667, 0.0711], ["N", 0.8333, 0.1667, 0.0711], ["Ga", 0.0, 0.5, 0.1141], ["Ga", 0.1667, 0.8333, 0.1141], ["Ga", 0.0, 0.0, 0.1141], ["Ga", 0.1667, 0.3333, 0.1141], ["Ga", 0.3333, 0.6667, 0.1141], ["Ga", 0.3333, 0.1667, 0.1141], ["Ga", 0.5, 0.5, 0.1141], ["Ga", 0.6667, 0.8333, 0.1141], ["Ga", 0.5, 0.0, 0.1141], ["Ga", 0.6667, 0.3333, 0.1141], ["Ga", 0.8333, 0.6667, 0.1141], ["Ga", 0.8333, 0.1667, 0.1141], ["N", 0.1667, 0.6667, 0.1282], ["N", 0.3333, 1.0, 0.1282], ["N", 0.1667, 0.1667, 0.1282], ["N", 0.3333, 0.5, 0.1282], ["N", 0.5, 0.8333, 0.1282], ["N", 0.5, 0.3333, 0.1282], ["N", 0.6667, 0.6667, 0.1282], ["N", 0.8333, 1.0, 0.1282], ["N", 0.6667, 0.1667, 0.1282], ["N", 0.8333, 0.5, 0.1282], ["N", 0.0, 0.8333, 0.1282], ["N", 1.0, 0.3333, 0.1282], ["Ga", 0.1667, 0.6667, 0.1712], ["Ga", 0.3333, 1.0, 0.1712], ["Ga", 0.1667, 0.1667, 0.1712], ["Ga", 0.3333, 0.5, 0.1712], ["Ga", 0.5, 0.8333, 0.1712], ["Ga", 0.5, 0.3333, 0.1712], ["Ga", 0.6667, 0.6667, 0.1712], ["Ga", 0.8333, 1.0, 0.1712], ["Ga", 0.6667, 0.1667, 0.1712], ["Ga", 0.8333, 0.5, 0.1712], ["Ga", 0.0, 0.8333, 0.1712], ["Ga", 1.0, 0.3333, 0.1712], ["N", 0.0, 0.5, 0.1853], ["N", 0.1667, 0.8333, 0.1853], ["N", 0.0, 0.0, 0.1853], ["N", 0.1667, 0.3333, 0.1853], ["N", 0.3333, 0.6667, 0.1853], ["N", 0.3333, 0.1667, 0.1853], ["N", 0.5, 0.5, 0.1853], ["N", 0.6667, 0.8333, 0.1853], ["N", 0.5, 0.0, 0.1853], ["N", 0.6667, 0.3333, 0.1853], ["N", 0.8333, 0.6667, 0.1853], ["N", 0.8333, 0.1667, 0.1853], ["Ga", 0.0, 0.5, 0.2283], ["Ga", 0.1667, 0.8333, 0.2283], ["Ga", 0.0, 0.0, 0.2283], ["Ga", 0.1667, 0.3333, 0.2283], ["Ga", 0.3333, 0.6667, 0.2283], ["Ga", 0.3333, 0.1667, 0.2283], ["Ga", 0.5, 0.5, 0.2283], ["Ga", 0.6667, 0.8333, 0.2283], ["Ga", 0.5, 0.0, 0.2283], ["Ga", 0.6667, 0.3333, 0.2283], ["Ga", 0.8333, 0.6667, 0.2283], ["Ga", 0.8333, 0.1667, 0.2283], ["N", 0.1667, 0.6667, 0.2424], ["N", 0.3333, 1.0, 0.2424], ["N", 0.1667, 0.1667, 0.2424], ["N", 0.3333, 0.5, 0.2424], ["N", 0.5, 0.8333, 0.2424], ["N", 0.5, 0.3333, 0.2424], ["N", 0.6667, 0.6667, 0.2424], ["N", 0.8333, 1.0, 0.2424], ["N", 0.6667, 0.1667, 0.2424], ["N", 0.8333, 0.5, 0.2424], ["N", 0.0, 0.8333, 0.2424], ["N", 1.0, 0.3333, 0.2424], ["H", 0.3333, 1.0, 0.2648], ["H", 0.1667, 0.1667, 0.2648], ["H", 0.3333, 0.5, 0.2648], ["H", 0.5, 0.8333, 0.2648], ["H", 0.6667, 0.6667, 0.2648], ["H", 0.6667, 0.1667, 0.2648], ["H", 0.8333, 0.5, 0.2648], ["H", 0.0, 0.8333, 0.2648], ["H", 1.0, 0.3333, 0.2648], ["O", 0.6966, 0.6652, 0.8339], ["O", 0.3981, 0.0152, 0.9217], ["O", 0.8453, 0.7193, 0.7591], ["Zr", 0.7994, 0.6197, 0.7998], ["Al", 0.5093, 0.574, 0.8396], ["Zr", 0.4908, 0.2472, 0.835], ["O", 0.9165, 0.3249, 0.8205], ["O", 0.9879, 0.6397, 0.8072], ["Zr", 0.6966, 0.5275, 0.7323], ["O", 0.9642, 0.4531, 0.6585], ["O", 0.2007, 0.7332, 0.859], ["O", 0.6571, 0.7237, 0.9109], ["Al", 0.9647, 0.8813, 0.7434], ["Al", 0.3458, 0.6336, 0.7877], ["O", 0.1203, 0.1203, 0.8486], ["O", 0.4233, 0.5429, 0.8046], ["O", 0.6754, 0.3393, 0.657], ["Zr", 0.0301, 0.5331, 0.7615], ["O", 0.6824, 0.4018, 0.8203], ["O", 0.2936, 0.1468, 0.9575], ["O", 0.0083, 0.1296, 0.9127], ["O", 0.0581, 0.4343, 0.9055], ["O", 0.3436, 0.0495, 0.7071], ["O", 0.4249, 0.7041, 0.7526], ["Al", 0.0914, 0.3653, 0.8172], ["O", 0.0999, 0.2368, 0.7962], ["O", 0.3422, 0.4987, 0.9077], ["Al", 0.4173, 0.404, 0.782], ["Al", 0.3953, 0.3804, 0.8928], ["Al", 0.9945, 0.3134, 0.6723], ["O", 0.1009, 0.8755, 0.7242], ["O", 0.9994, 0.007, 0.6577], ["O", 0.8804, 0.2604, 0.7606], ["Zr", 0.559, 0.2323, 0.9195], ["O", 0.3144, 0.6522, 0.9603], ["O", 0.0293, 0.012, 0.9565], ["Al", 0.1586, 0.186, 0.9394], ["Zr", 0.3205, 0.9375, 0.8775], ["Al", 0.5709, 0.8891, 0.7515], ["O", 0.4532, 0.6674, 0.8611], ["O", 0.6158, 0.2842, 0.96], ["O", 0.1567, 0.9558, 0.9022], ["Zr", 0.1297, 0.0669, 0.8082], ["Zr", 0.8393, 0.9121, 0.9265], ["Al", 0.304, 0.6313, 0.7214], ["O", 0.2693, 0.9836, 0.8372], ["O", 0.5095, 0.5119, 0.6557], ["O", 0.0369, 0.0432, 0.7621], ["O", 0.1834, 0.4403, 0.8489], ["O", 0.3122, 0.7898, 0.7103], ["O", 0.7335, 0.26, 0.9041], ["O", 0.9432, 0.2172, 0.7067], ["O", 0.8531, 0.1572, 0.6556], ["Zr", 0.3475, 0.3728, 0.6877], ["Zr", 0.8952, 0.2429, 0.9168], ["O", 0.735, 0.8618, 0.9629], ["O", 0.8448, 0.5148, 0.7094], ["Zr", 0.5709, 0.9371, 0.821], ["O", 0.9446, 0.8693, 0.8173], ["O", 0.3642, 0.5414, 0.7011], ["O", 0.1839, 0.8722, 0.6599], ["O", 0.5098, 0.9435, 0.963], ["Zr", 0.5243, 0.1953, 0.6876], ["Zr", 0.5708, 0.8372, 0.888], ["O", 0.4893, 0.5338, 0.9602], ["Al", 0.8301, 0.488, 0.672], ["Zr", 0.2919, 0.92, 0.7448], ["Zr", 0.1444, 0.0107, 0.6891], ["Al", 0.7884, 0.174, 0.7282], ["O", 0.5508, 0.4202, 0.9135], ["O", 0.5889, 0.1311, 0.8153], ["O", 0.1613, 0.5073, 0.7908], ["O", 0.1287, 0.4961, 0.7299], ["O", 0.9107, 0.9015, 0.881], ["Zr", 0.187, 0.794, 0.8139], ["Zr", 0.2227, 0.5683, 0.8804], ["O", 0.2949, 0.3697, 0.7544], ["O", 0.4575, 0.4091, 0.8559], ["O", 0.7843, 0.6339, 0.9554], ["O", 0.364, 0.2473, 0.8028], ["Al", 0.3628, 0.8287, 0.9439], ["O", 0.8771, 0.2193, 0.959], ["O", 0.7353, 0.0024, 0.9095], ["O", 0.1844, 0.7261, 0.7655], ["O", 0.4576, 0.172, 0.8754], ["O", 0.8178, 0.4646, 0.7691], ["O", 0.2086, 0.9511, 0.7838], ["O", 0.3346, 0.1917, 0.6598], ["O", 0.5013, 0.9489, 0.8638], ["Al", 0.3286, 0.5105, 0.9457], ["O", 0.3716, 0.7807, 0.809], ["O", 0.6534, 0.9095, 0.7854], ["O", 0.3672, 0.7733, 0.9072], ["O", 0.8073, 0.6276, 0.656], ["O", 0.158, 0.3449, 0.6585], ["Al", 0.8262, 0.8456, 0.8463], ["O", 0.7036, 0.9843, 0.7227], ["Zr", 0.0963, 0.2412, 0.7487], ["Al", 0.3281, 0.8512, 0.6737], ["Al", 0.0888, 0.0617, 0.8846], ["O", 0.4884, 0.9882, 0.7553], ["O", 0.4817, 0.0126, 0.66], ["Al", 0.2375, 0.9894, 0.9372], ["O", 0.9315, 0.941, 0.7096], ["O", 0.6728, 0.2173, 0.7131], ["O", 0.7015, 0.9049, 0.8481], ["O", 0.2095, 0.8413, 0.9581], ["O", 0.3286, 0.716, 0.6552], ["O", 0.255, 0.2215, 0.9049], ["O", 0.6797, 0.662, 0.7077], ["Al", 0.6654, 0.6519, 0.6702], ["Al", 0.6325, 0.5814, 0.9346], ["O", 0.1959, 0.3424, 0.9593], ["Zr", 0.8245, 0.99, 0.6839], ["Zr", 0.7637, 0.2929, 0.7969], ["O", 0.1846, 0.1977, 0.7088], ["O", 0.6949, 0.8201, 0.6572], ["O", 0.5955, 0.4908, 0.7723], ["O", 0.517, 0.3644, 0.7074]]}, "definitions": "The barrier for holes is the channel's valence edge less the insulator's, and that for electrons is the insulator's conduction edge less the channel's. By our own rule, the glass's valence edge passes over one filled level for every 20 anions, which in oxides usually puts it 0.2 to 0.7 eV under the highest, and with nitrogen can put it further. Its conduction edge passes over up to as many empty levels that are spread over fewer than ten atoms.", "run_times": ["r²SCAN and HSE06 on the channel's crystal (4 atoms): 11 s on 16 vCPUs (Intel Xeon).", "melt, quench and vibrations of the glass with PET-MAD, 6 runs (110 atoms): 1,083 to 4,447 s each on 4 vCPUs (AMD EPYC, Intel Xeon).", "r²SCAN relaxation of the glass in the DFT code, 6 runs (110 atoms): 102 to 348 s each on 16 vCPUs (AMD EPYC, Intel Xeon).", "levels of the glass in the DFT code, once with HSE06 and twice with dielectric-dependent PBE0, 6 runs (110 atoms): 188 to 1,112 s each on 16 vCPUs (AMD EPYC, Intel Xeon).", "melt and quench of the insulator on the channel with PET-MAD, 10 runs (287 atoms): 659 to 1,828 s each on 16 vCPUs (AMD EPYC, Intel Xeon).", "r²SCAN relaxation of the stack in the DFT code, 10 runs (377 atoms): 297 to 1,353 s each on 16 vCPUs (AMD EPYC, Intel Xeon)."]}